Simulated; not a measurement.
{"formula": "Na2TeCl6", "space_group": "R-3", "property": "one free layer's structure and bands, and the energy to peel it off the crystal", "method": {"name": "r²SCAN+rVV10, with HSE06 for the gap that is marked so", "program": "dft", "known_error": "In our tests its exfoliation energies lay within the wide scatter of measurements for three crystals and 35% under the one measurement for a fourth, the gaps of 11 monolayers were on average a fifth narrower than tunnelling spectra give on a substrate (which itself narrows them), and the ionisation energies of three dichalcogenides were within 0.15 eV of the usual values on a substrate, so that with the narrow gaps their affinities came out 0.4 to 0.6 eV too large, while wide-gap BN's ionisation energy was 1.5 eV too small. Those tests were all without HSE06."}, "notes": ["The layer's other figures leave out spin–orbit coupling.", "The shortest contact between the crystal's layers is Cl–Cl.", "The layer was relaxed with about 14 Å of vacuum between its images, keeping its symmetry, and wasn't tested for distortions or unstable vibrations. Its cell is converged to about 0.3% by its stress, with any steps made between relaxations in fixed cells.", "The space group and the ground state are the bulk crystal's, as are the sizes of the errors in the later notes, though their warnings about the method hold for the layer too.", "The remaining notes are on the crystal's structure and ground state.", "The gap of a halide in r²SCAN+rVV10 is typically 25 to 35% too narrow, by our tests.", "With spin–orbit coupling a gap in r²SCAN+rVV10 is usually too narrow, so it needn't be nearer the real one than the gap without."], "caution": "Some of these results are doubtful; see the notes after them.", "structure": {"free_layer": {"layer_group_in_its_standard_setting": "p-31m", "cell": {"a": 6.859, "b": 6.859, "gamma": 120.0}, "columns": ["element", "x", "y", "height_Å"], "atoms": [["Na", 0.3333, 0.6667, 0.0], ["Na", 0.6667, 0.3333, 0.0], ["Te", 0.0, 0.0, 0.0], ["Cl", 0.0, 0.6923, -1.452], ["Cl", 0.3077, 0.3077, -1.452], ["Cl", 0.6923, 0.0, -1.452], ["Cl", 0.0, 0.3077, 1.452], ["Cl", 0.3077, 0.0, 1.452], ["Cl", 0.6923, 0.6923, 1.452]], "relaxed_in": "r²SCAN+rVV10"}, "bulk_crystal": {"cell": {"a": 6.859, "c": 17.353}, "sites": [["Na", "6c", 0, 0, 0.3251], ["Te", "3a", 0, 0, 0], ["Cl", "18f", 0.0156, 0.3158, 0.0833]], "relaxed_in": "r²SCAN+rVV10", "starting_structure": "a calculated one, made by putting other elements into a structure from the Materials Project or the Crystallography Open Database and relaxing it with the learned potential PET-OMat"}}, "values": {"exfoliation_energy_meV_per_Å2": 9.7, "exfoliation_energy_meV_per_atom": 44, "layer_band_gap_eV": 3.46, "layer_gap_is_direct": null, "layer_least_direct_gap_eV": 3.51, "layer_least_direct_gap_at": "Γ", "layer_band_gap_hse06_eV": 4.0, "layer_band_gap_with_spin_orbit_eV": 3.16, "layer_ionisation_energy_eV": 7.62, "layer_electron_affinity_eV": 4.16, "layer_magnetic_order": "none", "layer_thickness_between_outermost_nuclei_Å": 2.9, "layer_strain_when_freed_percent": 0.0, "layer_spacing_in_the_crystal_Å": 5.78, "shortest_contact_between_layers_Å": 3.7}, "ground_state": {"method": "r²SCAN+rVV10", "program": "dft", "energy_above_hull_meV_per_atom": 7, "magnetic_order": "none"}, "notes_on_the_results": {"notes": ["The layer's gap comes out indirect, with its valence top at a point 0.6 of the way from Γ to M and its conduction bottom at Γ, but by under 0.1 eV, too little for the method to settle.", "In HSE06, by the DFT code, at the same positions and without spin–orbit coupling, the layer's gap is 4.00 eV, direct or nearly so. The crystal's gap in HSE06 is 3.86 eV.", "In the DFT code's r²SCAN+rVV10, the layer's gap is 3.16 eV with spin–orbit coupling and 3.46 eV without."]}, "run_times": {"this_property": ["r²SCAN+rVV10 single point, 11 runs (9 atoms): from 6 s to 13 s (both of those: 80 k-points) on 4 vCPUs (AMD EPYC), summing to 1.7 min.", "r²SCAN+rVV10 relaxation in a fixed cell (9 atoms, 16 k-points, cell with vacuum, 5 steps): 11 s on 4 vCPUs (AMD EPYC).", "r²SCAN+rVV10 single point with band energies, 4 runs (9 atoms, 16 k-points, cell with vacuum): from 8 s to 21 s (both of those: bands at 43 k-points) on 16 vCPUs (AMD EPYC), summing to 49 s.", "HSE06 single point with band energies, 2 runs (9 atoms): 12 s (3×3×3 k-mesh, bands at 3 k-points) and 22 s (12 k-points, bands at 4 k-points, cell with vacuum) on 16 vCPUs (AMD EPYC).", "r²SCAN+rVV10+SOC single point with band energies, 2 runs (9 atoms, 12 k-points, cell with vacuum): 10 s (bands at 11 k-points) and 14 s (with a search for the band edges over many further k-points) on 16 vCPUs (AMD EPYC).", "Together these used 36 vCPU-minutes."]}}